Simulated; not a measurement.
{"title": "PF₃ breaking its P–F bond, on bare GaN(10-10)", "sort": "an etchant's dissociation", "process": "chemical etching, by neutral molecules or atoms in a vacuum, with no ions, light or solvent", "equation": "the surface + PF₃(g) → F (on 1 Ga) + PF₂ (on 1 Ga and 1 N), with the surface's Ga86–N91 formed, and Ga86–N92 parted", "notation": "A star marks an atom that is bound to the rest of the solid, a dot a dangling bond, and (g) one molecule or atom in the gas.", "surface": "bare GaN(10-10).", "molecules": ["PF₃, phosphorus trifluoride"], "series": [{"series": "A molecule breaks one of its bonds on a bare surface (the surface: bare GaN(10-10))", "what_changes": "the etchant", "here": "PF₃"}, {"series": "A molecule breaks one of its bonds on a bare surface (the etchant: PF₃)", "what_changes": "the surface and its site", "here": "bare GaN(10-10)"}], "method": {"slab": "The slab was cut from the bulk crystal, with 4 bilayers and a bare, relaxed back. The lowest 2 are held. For this record DFT relaxed all but the 48 held atoms of the slab's 96 (Ga₄₈N₄₈), in a periodic cell of 10.85 by 10.35 Å at 118° (0.99 nm²) that is 25 Å high. The cell's sides and the held atoms' places were set beforehand, with our DFT code, another plane-wave PAW code.", "dft": "Plane-wave PAW DFT in VASP 6.6.1, with a cutoff of 500 eV, the Γ point alone, Gaussian smearing of 0.01 eV and a dipole correction. Each gas is one molecule in a box, at the same cutoff. The PAW datasets are VASP's F_GW_new, Ga_d, N_GW_new and P_h, whose projectors are applied in real space on slabs. Structures were converged on r²SCAN+rVV10's own forces, to 0.03 eV/Å unless a doubt says otherwise, by our optimiser, in which a learned potential only chooses the next point. Each energy is then a single point from a fresh start, with its total moment held at a whole number. Where a closed shell on a slab had orbitals that polarise easily, or a narrow gap, a start with opposed moments was tried too, and a triplet if that won, if the gap was narrow or, in r²SCAN+rVV10, if one atom had filled and empty levels close together. A molecule with a small gap was tried at other total moments. Other methods began from r²SCAN+rVV10's moments, and on a slab kept an open shell's total. The lowest state is given, and that search can miss a lower one. The values in HSE06-D3(BJ), rev-vdW-DF2 and RPBE are such single points on r²SCAN+rVV10's structures, and not those methods' own minima or saddles. RPBE has no dispersion term, so can put a state that dispersion binds, as it does a large adsorbed molecule, far too high. Short launches in RPBE start each run, seed its spins, and print the charges of r²SCAN+rVV10's orbitals, which they then hold still. Their energies and forces, of which VASP can warn, aren't used. HSE06's exact exchange is on VASP's coarser grid (PRECFOCK = Fast), which by an estimate puts about 1% of such cases off by 0.02 to 0.05 eV, or over 10% of a small value.", "search": "Paths were searched with the potential PET-MAD (PET-MAD-S 1.6, learned from r²SCAN without spin), with D3(BJ) added. From 3 choices of reacting atoms it relaxed 123 poses with the bonds half made, tried to climb from 17 of them to saddles, and drove the bonds from 10 other starts, and found 7 paths, repeats included. 5 of the lowest paths were then tried in DFT. The record gives one that runs downhill from the gas if there is one, and otherwise the lowest, preferring those without side reactions. Each saddle has a negative curvature in DFT, and was followed down on both sides. A lower path, or another reaction altogether, may exist. Any barrier between the gas and the path's start wasn't searched for in DFT. Beside those counts, a second search from 31 new starts, with another learned potential, offered DFT no further path. The lowest product was sought from poses of the whole gas, and then by 210 relaxations in another learned potential, with the fragments set down at random sites or as in like cases' products. DFT relaxed 2 of the forms that those searches gave. The times that are listed leave out those searches' runs on the potentials.", "zero_point_terms": "They are harmonic, from the vibrations of 12 atoms at and around the reacting bonds, with all the others held. DFT's are from central differences of 0.03 Å, which soften the turning of an X–H, so that a free H₂'s or HF's reads up to about 200i cm⁻¹. "}, "known_errors": ["This sort of step hasn't been checked against measurements. Where 17 saddles from the same search were set against experiments, mostly for small molecules on silicon and metals, r²SCAN+rVV10's energy from the gas was off by 0.38 eV on average (70% of their mean size), and too low in 16. These checks, and any counts of repeated searches, are from calculations in our DFT code, another code. The quickest 26 of 28 steps that were searched afresh in both codes had the same sort of outcome, though in one a search found only a part of the path. Their r²SCAN+rVV10 barriers and other energies differed by a mean 0.018 eV (under 2%), and by at most 0.05 eV but for two reaction energies (0.13 and 0.28 eV), whose searches probably found different products. The other 2 weren't compared.", "In a random 44 steps with a whole barrier, a harder search from another seed moved that by a mean 0.04 eV (3%), and lowered no highest saddle by over 0.05 eV, but in two it found only a barrier 0.3 or 0.5 eV (5 or 48%) higher. Of eight with a partial or stray path, it lowered one by 1.05 eV (75% of those barriers' mean). Of 11 with no barrier, it gave a saddle in one. ", "Energies are electronic ones, extrapolated to no smearing, with no zero-point, thermal or entropy terms and no spin–orbit coupling. They hold for this slab and coverage, and the slab's size wasn't varied for this case.", "The usual search tries only some starts, at nearby pairs of sites, so for a dissociation it can miss a much easier route, such as an attack from another side or by a farther atom."], "doubts": ["Some of these results are doubtful; see the notes after them."], "reacting_bonds": {"mechanism_searched": "One P–F bond parts. The halves were drawn towards open atoms of the surface, but are free to end anywhere, or to part further.", "site_and_mechanism": "with F drawn to Ga and P to N", "bonds_to_break": ["F98–P97"], "pairs_that_the_search_drew_together": ["Ga85–F98", "N92–P97"]}, "outcome": "One saddle was found on the path. The lowest product found with no other bond of the gas parted is another form of F (on 1 Ga) + PF₂ (on 1 Ga and 1 N).", "values": [{"quantity": "barrier, for a later part of the step", "definition": "The energy of the saddle less that of the path's start.", "eV": {"r²SCAN+rVV10": 0.02, "HSE06-D3(BJ)": 0.05, "rev-vdW-DF2": 0.04, "RPBE": 0.11}, "agreement": "The slab's 3 methods with dispersion span 0.03 eV.", "zero_point_term_to_add_eV": {"r²SCAN+rVV10": -0.01}}, {"quantity": "saddle's energy from the gas, for a later part of the step", "definition": "The energy of the saddle less that of the reactants apart. It's negative where the saddle lies below the gas's level.", "eV": {"r²SCAN+rVV10": -0.77, "HSE06-D3(BJ)": -0.69, "rev-vdW-DF2": -0.45, "RPBE": 0.31}, "agreement": "The slab's 3 methods with dispersion agree on the sign, and span 0.32 eV, or 42% of r²SCAN+rVV10's value. RPBE, without dispersion, has the opposite sign to r²SCAN+rVV10.", "zero_point_term_to_add_eV": {"r²SCAN+rVV10": 0.04}}, {"quantity": "reverse barrier, for a part of the step", "definition": "The energy of the saddle less that of the path's end.", "eV": {"r²SCAN+rVV10": 1.43, "HSE06-D3(BJ)": 1.52, "rev-vdW-DF2": 1.3, "RPBE": 1.44}, "agreement": "The slab's 3 methods with dispersion span 0.22 eV, or 15% of r²SCAN+rVV10's value.", "zero_point_term_to_add_eV": {"r²SCAN+rVV10": 0.0}}, {"quantity": "largest rise", "definition": "Each method's own largest rise from one state to a later one, between the reactants and the products, among the states that it calculated. In r²SCAN+rVV10 it's from the path's start to the saddle.", "eV": {"r²SCAN+rVV10": 0.02, "HSE06-D3(BJ)": 0.05, "rev-vdW-DF2": 0.04, "RPBE": 0.31}, "agreement": "The slab's 3 methods with dispersion span 0.03 eV.", "zero_point_term_to_add_eV": {"r²SCAN+rVV10": -0.01}}, {"quantity": "adsorption energy, as an adduct", "definition": "The energy of the path's start less that of the reactants apart. It's negative where the gas binds, and includes the adduct's new bond (N92–P97 at 1.65 Å). Only places near the reacting sites were searched.", "eV": {"r²SCAN+rVV10": -0.79, "HSE06-D3(BJ)": -0.74, "rev-vdW-DF2": -0.49, "RPBE": 0.21}, "agreement": "The slab's 3 methods with dispersion agree on the sign, and span 0.30 eV, or 38% of r²SCAN+rVV10's value. RPBE, without dispersion, has the opposite sign to r²SCAN+rVV10.", "zero_point_term_to_add_eV": {"r²SCAN+rVV10": 0.05}}, {"quantity": "adsorption energy with no adduct", "definition": "The energy of the adsorbed complex less that of the reactants apart. That is the lowest state found in which the gas has formed no such bond. This case's series take this value.", "eV": {"r²SCAN+rVV10": -0.64}}, {"quantity": "reaction energy", "definition": "The energy of the path's end less that of the reactants apart. It's negative where the step releases energy. The product is the minimum in which this path ends, and may not be the lowest.", "eV": {"r²SCAN+rVV10": -2.2, "HSE06-D3(BJ)": -2.21, "rev-vdW-DF2": -1.75, "RPBE": -1.13}, "agreement": "The slab's 3 methods with dispersion agree on the sign, and span 0.46 eV, or 21% of r²SCAN+rVV10's value. RPBE, without dispersion, has the same sign as r²SCAN+rVV10.", "zero_point_term_to_add_eV": {"r²SCAN+rVV10": 0.04}}, {"quantity": "reaction energy to the lowest product found", "definition": "The energy of the same bond's splitting, to the lowest product of a separate search over sites and conformers, which a learned potential proposed and DFT relaxed. No path to that product was calculated. This case's series take this value. In it P97 is bonded to F99, N91 and F100; F98 is bonded to Ga85.", "eV": {"r²SCAN+rVV10": -2.54, "HSE06-D3(BJ)": -2.52, "rev-vdW-DF2": -2.23, "RPBE": -1.41}, "agreement": "The slab's 3 methods with dispersion agree on the sign, and span 0.31 eV, or 12% of r²SCAN+rVV10's value. RPBE, without dispersion, has the same sign as r²SCAN+rVV10."}], "states": {"about": "All of these are r²SCAN+rVV10's, unless a key names another method. An atom's number is its place in the cell, and a bonded neighbour is any atom within about 1.3 times the sum of the covalent radii, which at a saddle can be a mere contact. Energies count from the surface before the step, with any arriving gas far away. An imaginary wavenumber is from DFT's curvature along a direction that the optimiser's model gave, so its size is roughly a lower limit. A slab's gap and edges are those of the whole thin slab at its k-points, surface states and underside included, so they aren't the material's own. Where a molecule has no bound empty level, its LUMO is a state of its box. The dipole is the whole cell's, and is positive where its positive end is on top. Bader's charges are from VASP's smooth valence density, in basins that critic2 found, and in tests lay up to 0.23 e from those of our DFT code (about 6% of Si's, and 10% of H's). ", "in_order": [{"state": "the surface before the step", "is": "a minimum", "bonded_neighbours_Å": {"Ga85": "N91 1.81, N79 1.90, N81 1.90", "N92": "Ga86 1.81, Ga75 1.89, Ga73 1.89"}, "bader_charges_e": {"Ga85": 1.5, "N92": -1.53}, "gap_eV": {"r²SCAN+rVV10": 1.92, "HSE06-D3(BJ)": 2.82}, "band_edges_from_the_vacuum_eV": {"r²SCAN+rVV10": {"highest_filled": -5.88, "lowest_empty": -3.96}, "HSE06-D3(BJ)": {"highest_filled": -6.32, "lowest_empty": -3.5}}, "dipole_e_Å": -0.02}, {"state": "the arriving gas", "is": "a molecule of PF₃", "lengths_Å": {"F98–P97": 1.57}, "bonded_neighbours_Å": {"P97": "F98 1.57, F99 1.57, F100 1.57", "F98": "P97 1.57"}, "bader_charges_e": {"P97": 2.4, "F98": -0.8}, "homo_lumo_gap_eV": {"r²SCAN+rVV10": 7.1, "HSE06-D3(BJ)": 8.04}}, {"state": "the adsorbed complex", "is": "a minimum off the path, the lowest that was found with the gas whole, which may lie at another site", "energy_eV": -0.64, "lengths_Å": {"F98–P97": 1.57, "F100–Ga86": 2.18, "P97–N91": 2.56}, "other_bonds_since_the_reactants": "Ga86–F100 formed"}, {"state": "the path's start", "is": "a minimum", "energy_eV": -0.79, "lengths_Å": {"F98–P97": 1.65, "Ga85–F98": 2.96, "N92–P97": 1.65}, "bonded_neighbours_Å": {"Ga85": "N91 1.82, N79 1.90, N81 1.91", "N92": "P97 1.65, Ga73 1.94, Ga75 1.94, Ga86 2.18", "P97": "F99 1.57, F100 1.57, F98 1.65, N92 1.65, Ga86 2.33", "F98": "P97 1.65"}, "bader_charges_e": {"Ga85": 1.54, "N92": -1.83, "P97": 2.99, "F98": -0.82, "sum over the atoms from the gas": 0.56}, "gap_eV": {"r²SCAN+rVV10": 1.62, "HSE06-D3(BJ)": 2.34}, "dipole_e_Å": -0.24, "other_bonds_since_the_reactants": "Ga86–P97 formed, and Ga86–N92 parted"}, {"state": "the saddle", "is": "a saddle", "energy_eV": -0.77, "lengths_Å": {"F98–P97": 1.75, "Ga85–F98": 2.44, "N92–P97": 1.63}, "bonded_neighbours_Å": {"Ga85": "N91 1.83, N81 1.92, N79 1.92", "N92": "P97 1.63, Ga73 1.94, Ga75 1.94, Ga86 2.14", "P97": "F100 1.56, F99 1.56, F98 1.75, N92 1.63, Ga86 2.35", "F98": "P97 1.75"}, "bader_charges_e": {"Ga85": 1.59, "N92": -1.84, "P97": 2.9, "F98": -0.81, "sum over the atoms from the gas": 0.48}, "gap_eV": {"r²SCAN+rVV10": 1.8, "HSE06-D3(BJ)": 2.55}, "dipole_e_Å": -0.18, "other_bonds_since_the_reactants": "Ga86–P97 formed"}, {"state": "the path's end", "is": "a minimum", "energy_eV": -2.2, "lengths_Å": {"F98–P97": 3.77, "Ga85–F98": 1.78, "N92–P97": 1.56}, "bonded_neighbours_Å": {"Ga85": "F98 1.78, N91 1.97, N81 1.99, N79 1.99", "N92": "P97 1.56, Ga75 1.93, Ga73 1.93", "P97": "F100 1.55, F99 1.55, N92 1.56, Ga86 2.33", "F98": "Ga85 1.78"}, "bader_charges_e": {"Ga85": 1.76, "N92": -1.86, "P97": 2.52, "F98": -0.75, "sum over the atoms from the gas": 0.16}, "gap_eV": {"r²SCAN+rVV10": 2.05, "HSE06-D3(BJ)": 2.96}, "dipole_e_Å": -0.29, "other_bonds_since_the_reactants": "Ga86–N91 and Ga86–P97 formed, and Ga86–N92 parted"}]}, "structures": {"about": "Positions in Å of the reacting groups and the atoms that hold them, with the vacuum along +z. The minima and saddles are r²SCAN+rVV10's. The slab is periodic in its plane, so two bonded atoms may be printed a cell apart.", "the path's start": "Ga73 -2.52 4.53 14.25; Ga75 0.36 6.11 14.25; N79 -3.40 6.26 14.25; N81 -0.61 7.77 14.25; Ga85 -2.39 7.72 14.93; Ga86 0.24 2.88 15.33; N91 -3.25 9.31 15.14; N92 -0.79 4.79 15.08; P97 -0.65 4.54 16.70; F98 -1.41 5.95 17.09; F99 -1.70 3.76 17.58; F100 0.57 4.98 17.58", "the saddle": "Ga73 -2.56 4.53 14.21; Ga75 0.38 6.13 14.21; N79 -3.40 6.25 14.24; N81 -0.60 7.78 14.24; Ga85 -2.35 7.66 15.01; Ga86 0.21 2.95 15.33; N91 -3.22 9.26 15.17; N92 -0.80 4.80 14.99; P97 -0.73 4.67 16.62; F98 -1.56 6.19 16.79; F99 -1.84 4.05 17.53; F100 0.39 5.26 17.53", "the path's end": "Ga73 -2.52 4.60 14.33; Ga75 0.31 6.13 14.33; N79 -3.38 6.35 14.27; N81 -0.69 7.81 14.27; Ga85 -2.43 7.81 15.23; Ga86 0.60 2.21 15.29; N91 -3.37 9.53 15.07; N92 -0.85 4.89 15.26; P97 -0.36 3.99 16.45; F98 -2.14 7.28 16.91; F99 -1.52 3.64 17.42; F100 0.57 4.77 17.42"}, "notes_on_the_results": {"doubts": ["The path starts from an adduct, with N92–P97 formed already. No saddle was located for that, and any adsorption energy may be an adduct's."]}, "run_times": ["search for the step's paths with the learned potential PET-MAD and D3(BJ) (100 atoms): 1,441 s on 16 vCPUs (AMD EPYC).", "starts for a second search with the learned potential PET-MAD and D3(BJ) (100 atoms): 295 s on 8 vCPUs (AMD EPYC).", "searches for saddles and their ends with a learned potential, and not DFT (100 atoms): 68 s on one shared H100.", "r²SCAN+rVV10 relaxation in VASP, with the learned potential PET-MAD choosing the steps (96 atoms): 570 s on 16 vCPUs (AMD EPYC).", "r²SCAN+rVV10 single point in VASP, after a rough start in RPBE, 9 runs (96 to 100 atoms): 285 to 468 s each on 32 vCPUs (AMD EPYC, Intel Xeon).", "r²SCAN+rVV10 relaxation of a molecule in VASP, with the learned potential PET-MAD choosing the steps (4 atoms): 199 s on 8 vCPUs (Intel Xeon).", "r²SCAN+rVV10 single point of a molecule in VASP, after a rough start in RPBE (4 atoms): 167 s on 8 vCPUs (AMD EPYC).", "r²SCAN+rVV10 search for saddles and their ends in VASP, with the learned potential PET-MAD choosing the steps (100 atoms): 10,336 s on 32 vCPUs (AMD EPYC).", "r²SCAN+rVV10 relaxation in VASP, with the learned potential PET-MAD choosing the steps, 5 runs (100 atoms): 339 to 1,257 s each on 32 vCPUs (AMD EPYC, Intel Xeon).", "rev-vdW-DF2 single point in VASP, after a rough start in RPBE, 5 runs (96 to 100 atoms): 246 to 779 s each on 16 vCPUs (AMD EPYC, Intel Xeon).", "RPBE single point in VASP, after a rough start in RPBE, 5 runs (96 to 100 atoms): 175 to 529 s each on 16 vCPUs (AMD EPYC, Intel Xeon).", "HSE06-D3(BJ) single point in VASP, after a rough start in RPBE, 5 runs (96 to 100 atoms): 574 to 847 s each on 32 vCPUs (AMD EPYC, Intel Xeon).", "rev-vdW-DF2 single point of a molecule in VASP, after a rough start in RPBE (4 atoms): 34 s on 8 vCPUs (AMD EPYC).", "RPBE single point of a molecule in VASP, after a rough start in RPBE (4 atoms): 20 s on 8 vCPUs (AMD EPYC).", "HSE06-D3(BJ) single point of a molecule in VASP, after a rough start in RPBE (4 atoms): 28 s on 8 vCPUs (AMD EPYC).", "r²SCAN+rVV10 force constants by finite differences in VASP, 4 runs (96 to 100 atoms): 3,549 to 8,713 s each on 32 vCPUs (AMD EPYC, Intel Xeon).", "r²SCAN+rVV10 force constants by finite differences in VASP (4 atoms): 601 s on 8 vCPUs (AMD EPYC)."]}